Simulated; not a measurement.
{"formula": "Sr6IrBi2", "space_group": "P-62m", "property": "magnetic ground state among collinear orders", "method": {"name": "r²SCAN+rVV10", "program": "dft", "known_error": "On metals with no moment on V to Ni or in an f shell in our tests, it told rightly whether a magnet has a net moment or is an antiferromagnet in 4 of 7, gave moments to 7 of 18 that have no magnetic order, and made weak magnets' moments several times too large. Its competing phases and elements may have used any of our builds. Put on one zero, their energies agreed within 0.13 meV per atom in nine of ten, but about one magnetic run in fifty ended in another state."}, "notes": ["The moments are spins alone, and a site's is that within a sphere whose radius is about 0.4 of its atom's shortest bond.", "A label such as Sr1 counts that element's sites, in the structure's order.", "r²SCAN+rVV10 can give a metal moments that are too large, or that the real one lacks, and can choose the wrong order."], "caution": "Some of these results are doubtful; see the notes after them.", "values": {"magnetic_order": "antiferromagnetic", "kind_of_order_is_decided_in_this_method": true, "net_moment_μB_per_formula_unit": 0.0, "site_moments_μB": {"Sr1": [0.08, -0.08], "Ir": [0.33, -0.33]}, "list_of_orders": [{"order": "the ground state's order (spins opposed in all of the Ir–Ir pairs at 4.77 Å and none at 8.76 Å)", "energy_meV_per_magnetic_atom": -45}, {"order": "spins opposed in all of the Ir–Ir pairs at 4.77 Å and 2/3 at 8.76 Å", "energy_meV_per_magnetic_atom": -41}, {"order": "parallel spins (0.2 μB on Ir)", "energy_meV_per_magnetic_atom": 0}, {"order": "spins opposed in none of the Ir–Ir pairs at 4.77 Å and 2/3 at 8.76 Å (0.2 μB on Ir)", "energy_meV_per_magnetic_atom": 12.7}]}, "structure": {"cell": {"a": 8.756, "c": 4.783}, "sites": [["Sr", "3f", 0.3982, 0, 0], ["Sr", "3g", 0.7609, 0, 0.5], ["Ir", "1a", 0, 0, 0], ["Bi", "2d", "1/3", "2/3", 0.5]], "relaxed_in": "r²SCAN+rVV10", "starting_structure": "a calculated one from the Alexandria database"}, "ground_state": {"method": "r²SCAN+rVV10", "program": "dft", "energy_above_hull_meV_per_atom": 66}, "notes_on_the_results": {"notes": ["By their coarse meshes of k-points, the list's energies can be several meV off.", "Spins are opposed in all of the Ir–Ir pairs at 4.78 Å. The spins form alternating (001) layers, 4.8 Å apart.", "This is the lowest state found from five collinear starts. The list's distances and energies, per Ir, are from rougher runs with fewer k-points, on the structure relaxed from parallel spins. With the two compared states relaxed and with the full k-points, this state lies 56 meV per Ir below parallel spins. The list leaves out the state without moments, which lies at +70.", "Its bands and formation energy have no values with spin–orbit coupling, since the further runs for that didn't find the crystal's magnetic state again.", "The sizes of their spin moments in μB with the coupling, and in brackets without it, are: Ir 0.33 (0.00).", "The ground state leaves out spin–orbit coupling, which is strong on Ir, and can change or remove the moments, and with them the order and any gap."]}}